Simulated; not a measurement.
{"formula": "Mn3Ta2O8", "space_group": "I4_1/a", "property": "the band gap in LAK, TASK, mTASK or HLE17, semilocal stand-ins for a hybrid", "method": {"name": "a meta-GGA made for gaps, starting from the crystal as relaxed in r²SCAN+U (U = 1.7 eV on Mn)", "program": "VASP 6.6.1", "settings": {"functional": "HLE17"}, "run_in": "HLE17", "in_general": "Each meta-GGA is self-consistent on the ground state's structure and magnetic order, without spin–orbit coupling. Against measured gaps, our mean signed errors for s–p semiconductors and for insulators over 4.5 eV were: TASK +0.1 and −0.5 eV, mTASK +0.4 and +0.5, LAK −0.2 and −2.4, HLE17 −0.3 and −1.7, and r²SCAN −0.6 and −2.5. All were low for oxides with empty d shells, and TASK averaged −0.7 in oxides and fluorides. VASP gives the levels, and our own scripts find the band edges. Any check in GPAW calls Libxc through a wrapper of our own for LAK and HLE17, and makes some of its PAW files afresh.", "caveats": ["HLE17's authors scaled its exchange and correlation empirically, partly to match semiconductors' measured band gaps, and this crystal may have been among those used."]}, "values": {"band_gap_in_HLE17_in_eV": 2.62, "excess_of_the_least_direct_gap_over_the_band_gap_in_HLE17_in_eV": 0.02}, "structure": {"origin_choice": 2, "cell": {"a": 11.274, "c": 9.83}, "sites": [["Mn", "4a", 0, 0.25, 0.125], ["Mn", "4b", 0, 0.25, 0.625], ["Mn", "16f", 0.1156, 0.0443, 0.4065], ["Ta", "16f", 0.0762, 0.0549, 0.8705], ["O", "16f", 0.0374, 0.3968, 0.0194], ["O", "16f", 0.0504, 0.3785, 0.466], ["O", "16f", 0.062, 0.4472, 0.7534], ["O", "16f", 0.1777, 0.4609, 0.2454]], "relaxed_in": "r²SCAN+U (U = 1.7 eV on Mn)", "starting_structure": "a measured one from the Crystallography Open Database"}, "notes_on_the_results": {"notes": ["Band gap in HLE17, by VASP, on the structure and in the magnetic order that r²SCAN+U gave: 2.62 eV, indirect, from the zone-boundary point k = (0.5, 0.5, 0.5) to Γ. The least direct gap is 2.64 eV, at a point near k = (0.29, 0.31, 0). Here k is in the reciprocal axes of the conventional cell.", "Band gap in r²SCAN+U itself, by our DFT code in the ground state: 2.91 eV, indirect, from the zone-boundary point k = (0.5, 0.5, 0.5) to Γ.", "Moments within atomic spheres in HLE17: Mn 4.07 to 4.39 μB (r²SCAN+U has 3.96 to 4.30)."]}, "run_times": {"this_calculation": ["VASP, HLE17 ground state and band-edge search, including its r²SCAN start (52 atoms, 3×3×3 k-mesh, spin-polarised): 5.1 h on 16 vCPUs (AMD EPYC)."]}}